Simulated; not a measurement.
{"formula": "Cd2Si2As3P", "space_group": "C2", "property": "lattice thermal conductivity", "of": {"temperature_K": 300}, "method": {"name": "the phonons' Boltzmann equation with three-phonon, four-phonon and isotope scattering, and wave-like tunnelling between branches, on forces from r²SCAN", "program": "The DFT code, phono3py 4.13 and FourPhonon 1.3, with our own scripts for the force constants", "known_error": "In our test of r²SCAN near 300 K on 44 crystals that are bonded in three dimensions, it lay typically 13% above single crystals' measured values and 50% above polycrystals', and one in ten was off by a factor of 2."}, "notes": ["As and P are ordered here on sites with like surroundings, over which a real sample may mix them at random. The conductivity is the ordered model's. Scattering by disorder is left out, so the disordered alloy's may be several times lower, above all where it mixes unlike masses.", "The conductivity is a mean over directions, for the perfect lattice as it is at 0 K, whether or not that survives to this temperature.", "The force constants were fitted to the forces in 178 randomly displaced supercells, with Born charges found by perturbation theory with r²SCAN.", "The strongest bonds set the cubic forces' share, which says little of a loosely held atom.", "The carriers' medians are weighted by the heat that each mode carries, and that of the free path needn't be the product of the other two. These medians follow whichever modes still carry the heat, so more scattering can raise them.", "Branches are counted from the lowest at each wavevector.", "The phonons' mesh has 1,210 wavevectors, and a listed mode's share of the heat is that of all its equivalent wavevectors together. The modes nearest Γ also stand for the longer waves that the mesh misses, so their shares, and those of the lowest frequencies, depend on the mesh.", "Tunnelling between branches is in the conductivity, and is left out of the shares of the heat and of the medians.", "The grains' walls are taken to scatter every phonon. The values by axis within one grain have the bulk crystal's tunnelling.", "An element's sites are numbered in the order in which the structure lists them.", "Wavevectors q are in the reciprocal axes of the conventional cell.", "The remaining notes are on the crystal's structure and ground state.", "The gap in r²SCAN is typically 20 to 30% too narrow, by our tests."], "structure": {"cell": {"a": 12.241, "b": 5.881, "c": 5.841, "beta": 117.92}, "sites": [["Cd", "4c", 0.1211, 0, 0.8625], ["Si", "4c", 0.1229, 0.5128, 0.378], ["As", "2a", 0, 0.3002, 0], ["As", "4c", 0.2496, 0.7607, 0.2888], ["P", "2b", 0, 0.7113, 0.5]], "relaxed_in": "r²SCAN", "starting_structure": "a calculated one from the Open Quantum Materials Database"}, "values": {"conductivity_W_per_m_K": 8.4, "conductivity_by_axis_W_per_m_K": {"a": 7.7, "b": 8.5, "c": 9.0}, "principal_conductivities_W_per_m_K": [7.7, 8.5, 9.2], "isotopically_pure_conductivity_W_per_m_K": 8.6, "conductivity_in_100_nm_grains_W_per_m_K": 2.9, "conductivity_by_axis_within_one_100_nm_grain_W_per_m_K": {"a": 2.6, "b": 3.0, "c": 3.0}, "frequency_below_which_heat_is_carried_in_100_nm_grains_cm-1": {"50%": 48, "90%": 146}, "percent_of_heat_by_the_lowest_three_branches_in_100_nm_grains": 61, "lattice_thermal_diffusivity_mm2_per_s": 5.3, "isochoric_heat_capacity_MJ_per_m3_K": 1.6, "heat_carriers": {"median_free_path_nm": 300, "median_speed_km_per_s": 2.6, "median_lifetime_ps": 100, "percent_of_heat_capacity_that_carries_half_the_heat": 0.25}, "frequency_below_which_heat_is_carried_cm-1": {"50%": 31, "90%": 73}, "percent_of_heat_by_frequency_cm-1": {"0 to 20": 23, "20 to 40": 45, "40 to 60": 18, "60 to 80": 7, "80 to 100": 1, "100 to 120": 1, "120 to 140": 1, "over 140": 4}, "percent_of_heat_by_branch": {"1": 34, "2": 28, "3": 24, "4": 2, "5": 4, "6": 2, "7 to 24": 6}, "modes_that_carry_the_most_heat": [{"branch": 3, "at": "q = (0, 0, 1/11)", "equivalent_wavevectors": 2, "frequency_cm-1": 30, "speed_km_per_s": 4.9, "lifetime_ps": 230, "percent_of_heat": 4.4}, {"branch": 3, "at": "q = (0, 1/11, 0)", "equivalent_wavevectors": 2, "frequency_cm-1": 25, "speed_km_per_s": 4.7, "lifetime_ps": 240, "percent_of_heat": 4.0}, {"branch": 1, "at": "q = (0, 0, 1/11)", "equivalent_wavevectors": 2, "frequency_cm-1": 14, "speed_km_per_s": 3.0, "lifetime_ps": 430, "percent_of_heat": 3.3}, {"branch": 3, "at": "q = (1/5, 0, 0)", "equivalent_wavevectors": 2, "frequency_cm-1": 26, "speed_km_per_s": 4.1, "lifetime_ps": 220, "percent_of_heat": 3.0}, {"branch": 3, "at": "q = (1/5, 0, −1/11)", "equivalent_wavevectors": 2, "frequency_cm-1": 31, "speed_km_per_s": 4.7, "lifetime_ps": 160, "percent_of_heat": 2.9}, {"branch": 2, "at": "q = (0, 1/11, 0)", "equivalent_wavevectors": 2, "frequency_cm-1": 16, "speed_km_per_s": 3.0, "lifetime_ps": 430, "percent_of_heat": 2.8}, {"branch": 1, "at": "q = (1/5, 0, −1/11)", "equivalent_wavevectors": 2, "frequency_cm-1": 13, "speed_km_per_s": 2.8, "lifetime_ps": 400, "percent_of_heat": 2.7}, {"branch": 3, "at": "q = (0, 1/11, 1/11)", "equivalent_wavevectors": 4, "frequency_cm-1": 40, "speed_km_per_s": 4.8, "lifetime_ps": 84, "percent_of_heat": 2.6}], "heat_capacity_weighted_anharmonic_linewidth_percent_of_frequency": 0.97, "cubic_forces_at_classical_thermal_displacements_percent_of_harmonic": 18, "four_phonon_percent_of_heat_carrying_phonons_scattering": 13, "tunnelling_percent_of_conductivity": 1}, "ground_state": {"method": "r²SCAN", "program": "dft", "energy_above_hull_meV_per_atom": 3, "magnetic_order": "none"}, "notes_on_the_results": {"notes": ["The direction of the lowest principal value lies 7° from a.", "The conductivity would be 17% higher without four-phonon scattering, and 1% lower in the relaxation-time approximation.", "Our own correction for the longest sound waves, which phono3py's mesh samples poorly, gives 20% of the conductivity.", "By the fitted force constants, the lowest optical mode at Γ is 54 cm⁻¹, with 67% of its kinetic energy on Cd and 28% on As (19% on As2); and the lowest mode of the waves that double the cell, at the zone-boundary point q = (1, 0, 0), is 44 cm⁻¹, with 68% of its kinetic energy on Cd and 32% on As (32% on As2).", "A separate calculation of its harmonic spectrum, by frozen waves, found no imaginary mode at its own wavevectors."]}, "run_times": {"this_property": ["Drawing of randomly displaced supercells: 1 s on 4 vCPUs (AMD EPYC).", "r²SCAN single point, 78 runs: from 9 s (40 atoms, 2×2×2 k-mesh) to 34 s (40 atoms, 3×3×3 k-mesh) on 16 vCPUs (AMD EPYC), summing to 20 min.", "r²SCAN single point, 104 runs: from 15 s (24 atoms, 9 k-points) to 42 s (24 atoms, 18 k-points) on 4 vCPUs (AMD EPYC), summing to 50 min.", "r²SCAN DFPT permittivity and Born charges with their ground state (8 atoms, 135 k-points, 476-point k-mesh for the density and further k-points of its own for the field's response): 92 s on 16 vCPUs (AMD EPYC).", "phono3py and FourPhonon, phonon Boltzmann transport with three-phonon scattering and randomly sampled four-phonon processes, after a fit of force constants to given forces (8 atoms, 1,210 three-phonon q-points): 4.6 min on 16 vCPUs (AMD EPYC).", "Together these used 10 vCPU-hours."]}}